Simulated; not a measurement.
{"formula": "La2Ni3IrSn4", "space_group": "P-4m2", "property": "magnetic ground state among collinear orders", "method": {"name": "r²SCAN", "program": "dft", "known_error": "On metals of V to Ni other than oxides and halides in our tests, it told rightly whether a magnet has a net moment or is an antiferromagnet in 82 of 96, made strong magnets' net moments 14% too large on average, and gave moments to 13 of 22 that have no magnetic order. Its competing phases and elements may have used any of our builds. Put on one zero, their energies agreed within 0.13 meV per atom in nine of ten, but about one magnetic run in fifty ended in another state."}, "notes": ["The moments are spins alone, and a site's is that within a sphere whose radius is about 0.4 of its atom's shortest bond.", "A label such as Ni1 counts that element's sites, in the structure's order.", "The values with spin–orbit coupling rest on a further run, with no atom moved and the spins started along c. All the others leave it out.", "The polarisation is averaged over about 0.1 eV.", "Moments that are too large can reverse the polarisation's sign, as they do in iron.", "In our tests r²SCAN made most magnetic metals' net moments too large, a few by over half. A weak moment can be several times too large, and even a large one may not be real."], "caution": "Some of these results are doubtful; see the notes after them.", "values": {"magnetic_order": "ferromagnetic", "kind_of_order_is_decided_in_this_method": true, "net_moment_μB_per_formula_unit": 0.78, "magnetisation_T": 0.044, "site_moments_μB": {"Ni1": 0.55, "Ir": 0.22}, "spin_polarisation_at_fermi_level_percent": 10, "with_spin_orbit": {"sizes_of_spin_moments_μB": {"Ni": {"from": 0.01, "to": 0.53}, "Ir": 0.2}, "net_spin_moment_μB_per_formula_unit": 0.75}, "without_it_on_the_same_k_points": {"sizes_of_spin_moments_μB": {"Ni": {"from": 0.01, "to": 0.55}, "Ir": 0.23}, "net_spin_moment_μB_per_formula_unit": 0.83}, "list_of_orders": [{"order": "parallel spins", "energy_meV_per_magnetic_atom": 0}, {"order": "spins opposed in all of the Ni1–Ni1 pairs at 4.46 Å and all at 10.41 Å (no moment on Ir)", "energy_meV_per_magnetic_atom": 3.6}, {"order": "spins opposed in none of the Ni1–Ni1 pairs at 4.46 Å and all at 10.41 Å", "energy_meV_per_magnetic_atom": 4.1}, {"order": "spins opposed in all of the Ni1–Ni1 pairs at 4.46 Å and none at 10.41 Å (no moment on Ir)", "energy_meV_per_magnetic_atom": 7.8}]}, "structure": {"cell": {"a": 4.46, "c": 10.409}, "sites": [["La", "2g", 0, 0.5, 0.2441], ["Ni", "1a", 0, 0, 0], ["Ni", "2g", 0, 0.5, 0.6236], ["Ir", "1b", 0.5, 0.5, 0], ["Sn", "1c", 0.5, 0.5, 0.5], ["Sn", "1d", 0, 0, 0.5], ["Sn", "2g", 0, 0.5, 0.866]], "relaxed_in": "r²SCAN", "starting_structure": "a calculated one from the Alexandria database"}, "ground_state": {"method": "r²SCAN", "program": "dft", "energy_above_hull_meV_per_atom": 19}, "notes_on_the_results": {"notes": ["By their coarse meshes of k-points, the list's energies can be several meV off.", "This is the lowest state found from 12 collinear starts. The list's distances and energies, per magnetic atom, are from rougher runs with fewer k-points, on the structure relaxed from parallel spins. With the full k-points, and relaxed only where that promised a gain, the best other state lies 6.4 meV per magnetic atom higher. The list leaves out further states, from +16.4 up. The atoms that count as magnetic here are 1/3 of the Ni."]}}